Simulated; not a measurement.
{"formula": "InSb3", "space_group": "Amm2", "property": "Bader charges", "method": {"name": "r²SCAN+rVV10, with Bader's analysis of the density", "program": "our DFT code", "known_error": "In our tests on over 100 crystals, our DFT code's and VASP's mean charges of an element differed by 0.01 e in the median, and by about 0.3 e at most, in perchlorates, where our DFT code's match a calculation with all the electrons."}, "notes": ["Sites are numbered by element in the order of the structure's list, and are given only where an element's atoms differ by 0.05 e or more.", "A Bader charge is not an oxidation state: in a salt it's usually smaller, and in an alloy it also counts how the atoms share the space.", "Our own script averages the atoms' charges, and gives any maximum of the density on a bond between two like atoms of a non-metal or metalloid to those atoms.", "Electrons between the atoms, as in an electride, count as an atom's unless the density has a maximum there.", "The values leave out spin–orbit coupling."], "values": {"mean_charges_e": {"In": 0.48, "Sb": -0.16}, "charges_of_unlike_sites_e": {"Sb1": -0.35, "Sb2": 0.02, "Sb3": -0.16}, "mean_basin_volumes_Å3": {"In": 24.2, "Sb": 31.3}}, "structure": {"cell": {"a": 6.012, "b": 6.025, "c": 6.515}, "sites": [["In", "2a", 0, 0, 0], ["Sb", "2a", 0, 0, 0.4454], ["Sb", "2b", 0.5, 0, 0.4939], ["Sb", "2b", 0.5, 0, 0.9285]], "relaxed_in": "r²SCAN+rVV10", "starting_structure": "a calculated one from the Alexandria database"}, "ground_state": {"method": "r²SCAN+rVV10", "program": "our DFT code", "energy_above_hull_meV_per_atom": 81, "magnetic_order": "none"}, "notes_on_the_results": {"notes": ["The remaining notes are on the crystal's structure and ground state.", "Another structure of this formula, one built by analogy with a form of InP₃, in space group R-3m, lies 6 meV per atom below the crystal."]}, "run_times": {"this_property": ["Our DFT code, r²SCAN+rVV10 single point with Bader charges (4 atoms, 1,944 k-points): 14 s on 16 vCPUs (Intel Xeon)."]}}